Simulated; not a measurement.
{"property": "core-level binding energies and their shifts (XPS)", "surface": "amorphous HfO₂ with 6.7 OH per nm²", "species": "MeNH2 (methylamine), adsorbed whole. Its N is bonded to 1 Hf of the surface.", "structure_from": "r²SCAN+rVV10 in our DFT code relaxed it, after a search with a learned potential. It's the lowest structure found in which the adsorbate stays whole, and its reactions, which may lead lower, weren't searched for. In that functional it lies at -1.26 eV from the clean slab and the free adsorbate.", "series": ["Core levels after adsorption of ammonia and the methylamines on amorphous HfO₂ with 6.7 OH per nm², changing the number of methyl groups", "Core levels after adsorption of ammonia and the primary amines, RNH2, on amorphous HfO₂ with 6.7 OH per nm², changing the group R", "Core levels after adsorption of MeNH2 on hydroxylated amorphous oxides, changing the oxide"], "slab": "The slab was cut from a glass that the learned potential PET-MAD-S 1.6 quenched from the melt, and that r²SCAN+rVV10 relaxed to zero stress. Its lower part is held, and carries three split water molecules. That potential placed the water, and annealed the slab, and r²SCAN+rVV10 then chose among several forms. Here its cell has 63 O, 28 Hf, 19 H, C and N in all, on 1.19 nm², which makes 0.84 of the added species per nm². This is one patch of 1.2 nm² of one glass, whose sites differ from each other and from other patches'.", "definition": "A binding energy is the energy that takes one electron out of that atom's core shell, with the other electrons relaxed and the nuclei held, as in the main line of an X-ray photoelectron spectrum (XPS). It counts from the clean face's vacuum level, with the substrate's own lines held where they are on the clean face, as spectra are aligned in practice. A measured spectrum counts from the sample's Fermi level, and so lies several eV lower, so it's the distances between the lines here, the substrate's included, that compare with one. A shift is this line less the other, so that a positive one is a higher binding energy. Its initial-state part is the change in the depth of the shell's Kohn–Sham level without a hole, and its final-state part is the rest, which is negative where the hole is better screened. Satellites, multiplets and vibrations are left out.", "method": "Plane-wave PAW DFT in VASP 6.6.1, in r²SCAN, HSE06 and PBEsol, all on that one structure, with a cutoff of 450 eV, real-space projectors, Gaussian smearing of 0.05 eV, the Γ point, and the Coulomb kernel cut off across the vacuum. The PAW files are O, Hf_sv_GW, H, C and N_GW. Each energy is the difference of two self-consistent total energies, with and without the hole (ΔSCF). The hole is spherical and has no spin, and the rest of the core is frozen. The runs have no spin. The electron leaves the slab. Our own classical correction turns the thin slab, with a hole in every cell, into a thick solid with one hole. It treats the hole as a charge in a layered dielectric (after Komsa and Pasquarello, Phys. Rev. Lett. 110, 095505, 2013), whose permittivity is the slab's own answer to a field in r²SCAN. With a hole the bands' fillings are held, with few or no empty bands, so VASP's warnings of too few bands and of their order are expected. The energy is minimised until a step gains under 3 meV, or for at most 16 steps (twice, if those still gain over 30), in PBEsol from the ground state's orbitals, and then in each other functional from the last one's. That aims at the state which grows out of the ground state, though where the hole pulls an empty level down, electrons can drift into it. Charges are Bader's, from critic2, and count the hole's own. They're only a rough guide to a shift, since a hole makes its atom's basin swell, and the border between two atoms of one element moves easily. So a species' gain of Bader electrons overstates what the hole draws from the slab, most of all where its atom is bonded to the surface. A bond here is a distance within about 0.4 Å of the sum of two covalent radii.", "scale": "The calculation gives only differences, so each functional is made to match one measured line of each element, which no shift depends on: N 1s at 405.52 eV in NH3 gas (as given by Jana and Herbert, 2023); C 1s at 290.84 eV in CH4 gas (as given by Wang and Chong, 2025); Hf 4f7/2 at 14.2 eV from the Fermi level in hafnium (as given by the X-Ray Data Booklet), with HSE06 made to match r²SCAN on HfCl4 gas instead; O 1s at 539.9 eV in H2O gas (as given by Ozaki et al., 2016). ", "known_errors": "Our lab check was on OH, water and small molecules on oxides, half of them on TiO₂. r²SCAN missed 14 measured shifts between two lines of one element in one sample by 0.30 eV on average, or 11% of their mean size (HSE06 by 0.31 eV and PBEsol by 0.29 eV), and by 1.1 at most, and had the right sign in 14 of the 14 of 0.2 eV or more. It missed 4 distances between lines of unlike elements by 0.34 eV on average, or 0.16% (HSE06 by 0.26 eV and PBEsol by 0.53 eV), and by 0.5 at most. That met our own marks. It had no case like this one, with such a species on this sort of substrate, so these values' errors may be larger. A transition metal's own line in a compound is less sure: r²SCAN missed 6 measured shifts of Ti, Cr, Fe and Co between gases by 0.45 eV on average, or 18% (HSE06 by 0.30 eV). The scale of Hf is set in a metallic crystal, and carries over to other materials less well. On such scales r²SCAN's binding energies of gases were off from measurements by -0.1 to +0.1 eV for Sn, -1.2 to -0.3 eV for Ti, -1.1 to -0.3 eV for Cr, +0.3 to +0.4 eV for Fe and +0.2 to +0.9 eV for Co (at most 0.3%), and no other element was tested. A distance between such a line and another element's has that error too, and shifts between like compounds should be surer. On the molecules by which we chose the PAW files, r²SCAN's shifts differed on average from those of all-electron PySCF, whose whole core relaxes, by 0.04 eV for N (1%; 8 molecules; 0.02 eV in the final-state part alone), 0.05 eV for C (1%; 10 molecules; 0.03 eV in the final-state part alone), 0.04 eV for Hf (2%; 3 molecules; 0.25 eV in the final-state part alone) and 0.03 eV for O (2%; 8 molecules; 0.05 eV in the final-state part alone). In tests on a few insulators and semiconductors, a line moved by 0.03 eV on average and 0.16 at most with the holes twice as far apart, at the same coverage (21 holes, in PBEsol); by 0.03 eV on average and 0.10 at most with a thicker slab (9 holes, in PBEsol); by 0.01 eV on average and 0.08 at most with a finer k-mesh (15 holes, in PBEsol); by 0.03 eV on average and 0.13 at most with a cutoff of 600 eV and exact projectors (9 holes, in r²SCAN). Between our thin slabs of one compound, the distance of the substrate's own lines from each other varies by up to about 0.4 eV (0.7 in SrTiO₃). No shift of a surface species from a free molecule was checked against measurements, and such a one also has the error of the face's vacuum level. The lines are for this coverage, and include the field of the species in the other cells. In three PBEsol tests outside metals, a quarter of the coverage moved a line by 0.14 to 0.37 eV, or 14 to 27% of the species' change to the vacuum level. A line also depends on its structure: bonds 0.02 Å shorter moved one molecule's Hf 4f by 0.22 eV.", "substrate": {"about": "Its own lines are of a hole on one atom near the clean slab's middle, which is only 6 Å under its outermost atoms, moved by their initial-state shifts to the mean of that element's atoms there.", "binding_energy_eV": {"Hf 4f7/2": {"r²SCAN": 20.53, "HSE06": 20.5, "PBEsol": 20.19}, "O 1s": {"r²SCAN": 534.35, "HSE06": 534.35, "PBEsol": 534.51}}, "standard_deviation_of_those_atoms'_levels_in_r²SCAN_eV": {"Hf": 0.2, "O": 0.3}, "electronic_permittivity_in_the_slab's_middle_in_r²SCAN": 4.3, "change_of_the_vacuum_level_from_the_clean_face's_in_r²SCAN_eV": -0.4}, "lines": [{"line": "N 1s", "atom": "N1", "which_is": "N in MeNH2, bonded to 2 H and C, and to Hf of the surface", "atoms_like_it_with_itself": 1, "bond_lengths_ang": {"H": [1.02, 1.02], "C": [1.47], "surface Hf": [2.42]}, "height_over_the_clean_face's_outermost_heavy_atom_ang": -1.3, "binding_energy_eV": {"r²SCAN": 404.91, "HSE06": 404.97, "PBEsol": 404.85}, "shifts": [{"from": "free MeNH2's N bonded to 2 H and C", "eV": {"r²SCAN": -0.19, "HSE06": -0.14, "PBEsol": -0.29}, "initial-state_part_in_r²SCAN_eV": 1.51, "final-state_part_in_r²SCAN_eV": -1.7}], "in_r²SCAN": {"bader_charge_without_and_with_the_hole_e": [-1.18, -1.25], "species'_gain_of_bader_electrons_with_the_hole": 0.16, "correction_for_the_hole's_images_already_included_eV": 2.63}}, {"line": "C 1s", "atom": "C2", "which_is": "C in MeNH2, bonded to 3 H and N", "atoms_like_it_with_itself": 1, "bond_lengths_ang": {"H": [1.09, 1.09, 1.09], "N": [1.47]}, "height_over_the_clean_face's_outermost_heavy_atom_ang": -1.1, "binding_energy_eV": {"r²SCAN": 290.83, "HSE06": 290.88, "PBEsol": 290.7}, "shifts": [{"from": "free MeNH2's C bonded to 3 H and N", "eV": {"r²SCAN": -0.78, "HSE06": -0.74, "PBEsol": -0.91}, "initial-state_part_in_r²SCAN_eV": 0.74, "final-state_part_in_r²SCAN_eV": -1.52}], "in_r²SCAN": {"bader_charge_without_and_with_the_hole_e": [0.4, -0.76], "species'_gain_of_bader_electrons_with_the_hole": 0.13, "correction_for_the_hole's_images_already_included_eV": 2.65}}, {"line": "Hf 4f7/2", "atom": "Hf3", "which_is": "surface Hf bonded to 6 O, and to N of the species", "atoms_like_it_with_itself": 1, "bond_lengths_ang": {"O": [2.02, 2.06, 2.07, 2.13, 2.24, 2.26], "species N": [2.42]}, "height_over_the_clean_face's_outermost_heavy_atom_ang": -3.2, "binding_energy_eV": {"r²SCAN": 20.74, "HSE06": 20.72, "PBEsol": 20.38}, "shifts": [{"from": "the substrate's own line", "eV": {"r²SCAN": 0.21, "HSE06": 0.23, "PBEsol": 0.19}, "initial-state_part_in_r²SCAN_eV": 0.12, "final-state_part_in_r²SCAN_eV": 0.09}], "in_r²SCAN": {"bader_charge_without_and_with_the_hole_e": [2.62, 2.76], "correction_for_the_hole's_images_already_included_eV": 2.36}}], "agreement_of_the_functionals": {"shifts_whose_sign_they_agree_on": 3, "shifts_whose_sign_they_disagree_on": 0, "their_mean_span": "0.12 eV, or 29% of the shifts' mean size"}, "clean_face's_top_atoms'_binding_energies_in_r²SCAN_eV": ["Hf bonded to 6 O, 3.3 Å deep: 20.79", "Hf bonded to 7 O, 3.3 Å deep: 20.74"], "structure": {"about": "In Å, with z along the outward normal. The atoms with lines are numbered, and the rest of the species and the slab's nearest atoms follow.", "cell_ang": [[11.045, 0.0, 0.0], [-0.301, 10.819, 0.0], [0.0, 0.0, 23.0]], "atoms": ["N1 0.00 0.00 0.00", "C2 1.33 0.61 0.18", "Hf3 -0.56 -1.29 -1.98", "H 2.09 -0.17 0.13", "H 1.50 1.30 -0.64", "H 1.42 1.15 1.12", "H -0.71 0.73 -0.02", "H -0.23 -0.59 0.79", "O -1.52 -1.79 -3.68", "O 0.35 0.27 -2.97", "O 1.46 -1.75 -1.83", "O -2.12 -1.65 -0.58", "O -1.97 0.45 -2.11", "O -0.25 -3.50 -2.36", "O 2.46 1.71 -3.01", "H -2.25 -2.60 -0.37", "O -3.46 1.33 0.39", "O 3.28 3.59 -1.40", "O 4.09 -0.21 -2.15", "O -0.22 3.24 -2.40", "Hf 1.72 3.71 -2.65", "Hf 2.27 -0.38 -3.25", "H -3.57 1.28 1.34", "Hf -3.61 -0.13 -1.17", "H 4.22 2.71 0.38", "Hf 4.40 1.87 -2.08", "Hf -0.83 -3.54 -4.45", "Hf -1.02 1.68 -3.61", "Hf 1.95 -3.67 -2.47", "H -5.75 -1.55 0.21", "O 4.89 2.12 0.02"]}, "run_times": ["the ground state of a slab in VASP, in PBEsol and then r²SCAN and then HSE06, with its answer to a field (112 atoms): 1,697 s on 16 vCPUs (AMD EPYC).", "a core hole of a slab in VASP, in PBEsol and then r²SCAN and then HSE06, 3 runs (112 atoms): 1,327 to 1,593 s each on 16 vCPUs (AMD EPYC)."]}